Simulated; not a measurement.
{"formula": "Sc4P3", "space_group": "R-3m", "property": "electric field gradients and quadrupole couplings", "method": {"name": "r²SCAN", "program": "dft", "known_error": "In our tests on 74 crystals, 83 quadrupole couplings of various elements lay typically 10% from the measured ones, and within 25% four times in five, though small ones can be far off."}, "notes": ["The gradients are for atoms at rest. Vzz is the tensor's principal value of largest size. A coupling is the size of eQVzz/h, for the isotope's tabulated quadrupole moment Q (Stone, IAEA, INDC(NDS)-0833, 2021). A site's number counts its element's sites in the structure's order.", "The remaining notes are on the crystal's structure and ground state.", "Another structure of this formula, one from OQMD in space group I-43d, lies 29 meV per atom below the crystal."], "caution": "Some of these results are doubtful; see the notes after them.", "values": {"sites": {"Sc1": {"Vzz_1e21_V_per_m2": 0.54, "asymmetry": 0.0, "Vzz_axis": "along c", "isotope": "45Sc", "quadrupole_coupling_size_MHz": 2.88, "highest_NQR_line_MHz": 0.618}, "Sc2": {"Vzz_1e21_V_per_m2": 0.04, "asymmetry": 0.0, "Vzz_axis": "along c", "isotope": "45Sc", "quadrupole_coupling_size_MHz": 0.228, "highest_NQR_line_MHz": 0.049}, "P1": {"Vzz_1e21_V_per_m2": 0.78, "asymmetry": 0.0}, "P2": {"Vzz_1e21_V_per_m2": 1.58, "asymmetry": 0.0}}}, "structure": {"cell": {"a": 3.752, "c": 34.983}, "sites": [["Sc", "6c", 0, 0, 0.1267], ["Sc", "6c", 0, 0, 0.3756], ["P", "3a", 0, 0, 0], ["P", "6c", 0, 0, 0.2455]], "relaxed_in": "r²SCAN", "starting_structure": "a calculated one from the Alexandria database"}, "ground_state": {"method": "r²SCAN", "program": "dft", "energy_above_hull_meV_per_atom": 72, "magnetic_order": "none"}, "notes_on_the_results": {"notes": ["At P1 and P2, a coarser mesh of k-points may change the gradient by up to a quarter, or by 0.04 × 10²¹ V/m² where it is small."]}, "run_times": {"this_property": ["r²SCAN single point with electric field gradients (7 atoms, 3,456 k-points): 6 s on 16 vCPUs (AMD EPYC).", "r²SCAN single point with electric field gradients (7 atoms, 1,568 k-points): 12 s on 4 vCPUs (AMD EPYC).", "Together these used 2.4 vCPU-minutes."]}}